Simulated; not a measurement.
{"formula": "SrMg4Si3", "space_group": "P4/mmm", "property": "relaxed structure and formation energy", "method": {"name": "r²SCAN", "program": "dft", "known_error": "On alloys and other crystals with few anions or none in our tests, it missed measured formation enthalpies by 0.05 eV per atom and volumes by 1.5% on average. Its competing phases and elements may have used any of our builds. Put on one zero, their energies agreed within 0.13 meV per atom in nine of ten, but about one magnetic run in fifty ended in another state."}, "notes": ["A learned potential took the relaxation's first steps, and DFT finished it. No distortion of lower symmetry was looked for, except any that an order of spins or orbitals brings, so the crystal may be unstable against one.", "The hull is built from a list of measured and predicted phases of these elements, in the same method. Most of those were relaxed by a learned potential and then loosely by DFT, which in a few left the potential's cell as it was.", "The states at the Fermi level are averaged over about 0.1 eV.", "A label such as Si1 counts that element's sites, in the structure's order.", "The formation energy is relative to fcc Sr (ferromagnetic in r²SCAN, unlike the real metal; the moments lower that metal by about 8 meV per Sr atom), hcp Mg and diamond Si.", "Our list of phases has no other structure of this formula, so none was compared."], "values": {"formation_energy_eV_per_atom": -0.32, "energy_above_hull_meV_per_atom": 0, "cohesive_energy_eV_per_atom": 3.15, "band_gap_eV": 0.0, "states_at_fermi_level_per_eV_per_atom": 0.11, "unenhanced_sommerfeld_coefficient_mJ_per_K2_per_mol_of_atoms": 0.26, "density_g_per_cm3": 2.54, "volume_Å3_per_atom": 22.0, "magnetic_order": "none", "dimensions_of_bonding": 3, "is_polar": false, "nearest_neighbours_Å": {"Si–Si": 2.42, "Mg–Si": 2.73, "Sr–Si": 3.41}, "neighbours": {"Sr": "8 Si at 3.41 Å and 8 Mg at 3.55 Å", "Mg": "4 Si (2 at 2.73 and 2 at 2.75 Å), 5 Mg (1 at 3.16 and 4 at 3.19 Å) and 2 Sr at 3.55 Å", "Si1": "8 Mg at 2.75 Å [cube]", "Si2": "1 Si at 2.42 Å, 4 Mg at 2.73 Å and 4 Sr at 3.41 Å"}, "lowest_mixture_of_other_formulas": [{"formula": "Sr5Mg18Si13", "space_group": "P-62m", "share_of_atoms": 0.643, "formation_energy_eV_per_atom": -0.333, "structure_is_by_analogy": true}, {"formula": "Mg2Si", "space_group": "Fm-3m", "share_of_atoms": 0.214, "formation_energy_eV_per_atom": -0.204, "structure_is_from": "the Materials Project"}, {"formula": "SrMgSi2", "space_group": "Pnma", "share_of_atoms": 0.143, "formation_energy_eV_per_atom": -0.41, "structure_is_from": "the Materials Project"}], "energy_above_that_mixture_meV_per_atom": -4}, "structure": {"cell": {"a": 4.511, "c": 8.653}, "sites": [["Sr", "1a", 0, 0, 0], ["Mg", "4i", 0, 0.5, 0.3171], ["Si", "1b", 0, 0, 0.5], ["Si", "2h", 0.5, 0.5, 0.14]], "relaxed_in": "r²SCAN", "before_relaxation": {"source": "a calculated one from the Alexandria database", "space_group": "P4/mmm", "cell": {"a": 4.528, "c": 8.666}, "sites": [["Sr", "1a", 0, 0, 0], ["Mg", "4i", 0, 0.5, 0.3173], ["Si", "1b", 0, 0, 0.5], ["Si", "2h", 0.5, 0.5, 0.1393]]}}, "notes_on_the_results": {"notes": ["The relaxed crystal is itself among the listed phases, one built by analogy with a form of BaMg₄Si₃.", "No moments survive from a start with parallel spins.", "It has no gap, as the valence and conduction bands overlap, by at least 0.39 eV."]}, "run_times": {"relaxation_and_ground_state": ["The learned potential PET-MAD, first guess at the structure, which DFT may not use (8 atoms): 12 s on 4 vCPUs (AMD EPYC).", "r²SCAN single point, 4 runs (8 atoms): from 8 s (192 k-points, light settings) to 12 s (192 k-points, spin-polarised, light settings) on 4 vCPUs (AMD EPYC), summing to 40 s.", "r²SCAN relaxation (8 atoms, 216 k-points, 5 steps): 15 s on 4 vCPUs (AMD EPYC).", "r²SCAN single point with band energies, 3 runs (8 atoms, 294 k-points): from 10 s (bands at 9 k-points) to 17 s (bands at 126 k-points) on 4 vCPUs (AMD EPYC), summing to 42 s.", "r²SCAN single point with band energies (8 atoms, 294 k-points, bands at 404 k-points): 10 s on 16 vCPUs (AMD EPYC).", "Together these used 9.9 vCPU-minutes."]}}